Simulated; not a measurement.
{"formula": "Ca4GeN4", "space_group": "P2_1/c", "property": "point defect", "of": {"defect": "Ca on Ge's site"}, "method": {"name": "DD-RSH-CAM supercell at one k-point, with the atoms held where r²SCAN left them after a search in PBEsol, and corrected for its size", "program": "VASP 6.6.1, with our DFT code for the band gap and the permittivities, and pydefect 0.10.1 for the correction"}, "notes": ["Charges from +4 to −2 were calculated, in a supercell of 72 atoms whose images lie 11.0 Å apart. There, at one mean-value k-point, away from Γ, VASP relaxed 28 defect structures with PBEsol, and then, with r²SCAN, the best at each charge that the defect held. A relaxation stops, often at its first step in the second functional, once it is predicted to gain under 4 meV more in the first or 8 meV in the second, and that gain is counted. One that runs out of steps may have up to 50 meV left. The size correction (after Kumagai and Oba) uses a static permittivity of 13.9 to 17.0 by axis.", "Only the nearest neighbours are listed, so longer bonds may be left out.", "The remaining notes are on the crystal's structure and ground state.", "The gap in r²SCAN is typically 20 to 30% too narrow, by our tests."], "caution": "Some of these results are doubtful; see the notes after them.", "values": {"host_band_gap_eV": 2.9, "stable_charges": null, "transition_levels": [{"charges": "+3/+1", "above_valence_band_eV": null, "below_conduction_band_eV": null}, {"charges": "+1/-2", "above_valence_band_eV": null, "below_conduction_band_eV": null}]}, "structure": {"cell": {"a": 9.232, "b": 6.027, "c": 11.107, "beta": 116.35}, "sites": [["Ca", "4e", 0.0476, 0.0766, 0.3793], ["Ca", "4e", 0.155, 0.0837, 0.1547], ["Ca", "4e", 0.3533, 0.656, 0.2303], ["Ca", "4e", 0.4222, 0.2443, 0.4557], ["Ge", "4e", 0.2304, 0.6405, 0.4473], ["N", "4e", 0.0884, 0.7466, 0.5144], ["N", "4e", 0.1643, 0.0846, 0.8135], ["N", "4e", 0.3024, 0.612, 0.8839], ["N", "4e", 0.4036, 0.5188, 0.6096]], "relaxed_in": "r²SCAN", "starting_structure": "a measured one from the Crystallography Open Database"}, "ground_state": {"method": "r²SCAN", "program": "our DFT code", "energy_above_hull_meV_per_atom": 0, "magnetic_order": "none"}, "notes_on_the_results": {"notes": ["VASP then ran DD-RSH-CAM on seven of the defect's structures and on the perfect cell, with the atoms held. Those are the states that were stable in r²SCAN or might become so, and the hybrid hasn't tested any other charge. The valence-band top is the perfect cell's highest level, moved by r²SCAN's step from its k-point to the true top, and the gap of 2.9 eV is DD-RSH-CAM's by our DFT code. DD-RSH-CAM's share of exact exchange falls from 100% at short range to 18% at long range, which is the inverse of the crystal's electronic permittivity, and is half way between at 0.4 Å.", "The study in r²SCAN has these doubts. The closed shell at a charge of 0 came out unstable beside a stable open one, from whose structure it wasn't started. So a lower form or spin of it may have been missed, and its energy and levels aren't settled. That charge may be the lowest in mid-gap, so the energy there isn't settled. The hybrid ran only on its structures, so a level beside a charge of 0 isn't settled here either.", "At a charge of +2 it was run only without spin, between two states that have spin. So a lower state there may have been missed, and the level that skips it isn't settled.", "As the Fermi level rises through the gap, the defect's charge seems to go from +3 to +1, then −2. (+3/+1) isn't settled, and came out 1.05 eV above the valence-band top and 1.85 eV below the conduction-band bottom. It takes more than one electron at once, but there the charge +2 lies 0.02 eV higher, so near that a negative U isn't shown. (+1/−2) isn't settled, and came out 1.93 eV above the valence-band top and 0.97 eV below the conduction-band bottom. It takes more than one electron at once (negative U), and there the charge 0 lies 0.34 eV higher and −1 lies 0.07 eV higher.", "Counting from the valence-band top, the study from r²SCAN's energies, in HSE06's gap of 2.5 eV, has (+3/+2) at 0.78 eV; (+2/+1) at 0.79 eV; (+1/−1) at 1.45 eV; (−1/−2) at 1.49 eV. That puts (+3/+2) 1.67 eV, (+2/+1) 1.67 eV, (+1/−1) 1.01 eV and (−1/−2) 0.96 eV below HSE06's conduction-band bottom. Not all of that study's levels are settled.", "At a charge of −2, it has 4 N at 2.21 to 2.31 Å, where Ge had 4 N at 1.88 to 1.95 Å. At a charge of +1, with one unpaired electron and 87% of the atoms' spin on two N, it has 4 N at 2.23 to 2.42 Å, where Ge had 4 N at 1.88 to 1.95 Å, and lies 0.6 Å off the site, and 2 N atoms have moved 1.3 to 1.6 Å off their sites, and two N have formed a bond of 1.34 Å. At a charge of +3, with one unpaired electron and 79% of the atoms' spin on two N, it has 5 N at 2.20 to 2.66 Å, where Ge had 4 N at 1.88 to 1.95 Å, and lies 0.7 Å off the site, and 2 N atoms have moved 1.4 to 1.7 Å off their sites, and two N have formed a bond of 1.24 Å.", "At a charge of +4, DD-RSH-CAM leaves a force of 4.4 eV/Å, net of any in the perfect cell, on an atom of a localised state that misses being stable by 0.29 eV, so that state might gain up to some tenths of an eV by relaxing."], "on_the_method": {"known_error": "This sort of defect wasn't checked systematically, but donors' levels deeper than 0.1 eV were 0.4 eV from measured ones on average, and anion vacancies' 0.2 eV."}}, "run_times": {"this_property": ["Our DFT code, r²SCAN DFPT permittivity and Born charges with their ground state (36 atoms, 36 k-points, further k-points of its own for the field's response): 7 s on one H100 GPU.", "Our DFT code, RPA@r²SCAN dielectric matrix at one q-point with its ground state (36 atoms, 2 k-points, 2,310 empty bands, 100 eV screening cutoff): 67 s on 16 vCPUs (AMD EPYC).", "Our DFT code, DD-RSH-CAM single point (36 atoms, 16 k-points): 2.8 min on 32 vCPUs (Intel Xeon).", "Our DFT code, r²SCAN single point (36 atoms, 16 k-points): 25 s on 4 vCPUs (Intel Xeon 6975P-C).", "Our DFT code, HSE06 single point (36 atoms, 16 k-points): 2.5 min on 32 vCPUs (Intel Xeon).", "Our DFT code, r²SCAN single point with band energies (36 atoms, 50 k-points, bands at 4 k-points): 47 s on 4 vCPUs (Intel Xeon 6975P-C).", "Our DFT code, r²SCAN DFPT Γ-point phonons, permittivity and Born charges with their ground state (36 atoms, 36 k-points, further k-points of its own for the field's response): 10 s on one H100 GPU.", "pydefect, finite-size charge corrections, 35 runs: 2 to 3 s each on 4 vCPUs (AMD EPYC), summing to 89 s.", "Its runs, timed or not, include those on the perfect crystal, and the semilocal search for the defect's structures."]}}